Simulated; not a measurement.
{"formula": "Hf4TiZn5", "space_group": "P4/mmm", "property": "plasma frequency and Fermi velocity", "method": {"name": "r²SCAN", "program": "The DFT code and BoltzTraP2 26.3.1", "known_error": "In our tests on 28 metals, its plasma frequencies missed the measured ones by 13% in the median and were mostly too high, most of all in the magnets Fe and FeSn, at 1.7 and 2.6 times the measured."}, "notes": ["BoltzTraP2 interpolated the bands from 1860 irreducible k-points. The sums over the Fermi surface are at 300 K, without spin–orbit coupling. The plasma frequency is Drude's, unscreened. All electrons are taken to have one mean free path λ, which isn't calculated. Correlations that make electrons heavier are left out.", "These are the figures of the magnetic order that is given, and can change much with that order."], "caution": "The crystal's structure or ground state is in some doubt; see the notes after the results.", "values": {"plasma_frequency_eV": 2.2, "rms_fermi_velocity_1e5_m_per_s": 3.66, "resistivity_times_mean_free_path_1e-16_ohm_m2": 39.3, "lowest_plasma_frequency_eV": 2.09, "highest_plasma_frequency_eV": 2.26, "resistivity_times_mean_free_path_along_best_axis_1e-16_ohm_m2": 38.6, "resistivity_times_mean_free_path_along_worst_axis_1e-16_ohm_m2": 40.9}, "structure": {"cell": {"a": 3.249, "c": 16.251}, "sites": [["Hf", "2g", 0, 0, 0.1934], ["Hf", "2g", 0, 0, 0.3978], ["Ti", "1a", 0, 0, 0], ["Zn", "1d", 0.5, 0.5, 0.5], ["Zn", "2h", 0.5, 0.5, 0.0896], ["Zn", "2h", 0.5, 0.5, 0.2955]], "relaxed_in": "r²SCAN", "starting_structure": "a calculated one from the Alexandria database"}, "ground_state": {"method": "r²SCAN", "program": "dft", "energy_above_hull_meV_per_atom": 18, "magnetic_order": "antiferromagnetic", "kind_of_order_is_decided_in_this_method": false}, "notes_on_the_results": {"notes": ["The plasma frequency is 2.26 eV in the ab plane and 2.09 along c, with a root mean square of 2.20. On their own k-mesh, these sums have 0.24 states per eV and atom at the Fermi level.", "The resistivity times λ is 38.6 × 10⁻¹⁶ Ω m² in the ab plane and 40.9 along c, with a harmonic mean of 39.3.", "The remaining notes are on the crystal's structure and ground state.", "The magnetic order is undecided, since the lowest states are too close to rank with confidence. Only some starts reach its moments, and DFT often gives such a metal moments that the real one lacks, so this one's may not be real."]}, "run_times": {"this_property": ["r²SCAN single point with band energies, 12 runs (20 atoms, 256 k-points, spin-polarised): from 37 s (bands at 126 k-points) to 12 min (bands at 620 k-points) on 16 vCPUs, summing to 44 min.", "BoltzTraP2, band interpolation and Boltzmann transport, 5 runs (20 atoms): from 4 s (22 bands, 51 irreducible k-points) to 22 s (24 bands, 1,860 irreducible k-points) on 4 vCPUs (Intel Xeon), summing to 42 s.", "Together these used 12 vCPU-hours."]}}